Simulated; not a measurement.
{"formula": "BaPd2Ga", "space_group": "P6_3/mmc", "property": "orbital make-up of the electronic states", "method": {"name": "r²SCAN, with Löwdin's projections of the states", "program": "our DFT code", "known_error": "In our tests on 61 crystals, our DFT code and VASP agreed within 0.05 eV on a centre and 1 point on a share nine times in ten, but another choice of orbitals often changes a share by 10 to 60% of itself, and typically moves a centre by 0.1 eV, or by 0.3 for an early metal's d and 0.7 for a metal's p."}, "notes": ["Our DFT code projects the states on free atoms' orbitals, made orthogonal by Löwdin's method, and our own script averages over energy, so counts and shares are approximate.", "A shell's centre is the mean energy of the middle 80% of its filled states, over all its element's atoms, and its marks are the means around their 10% and 90% points. Its count includes its share of the bonds, so a formally empty shell has one too.", "Energies are from the Fermi level, and states are counted down to −12 eV, or −17 for Ba 5p, Ga 4s and Ga 4p. A shell may have gaps between its marks, so its centre is a mean and needn't be a level. Weight in a distant band can pull a mark far out, and the centre too.", "Densities of states are of both spins, and are converged to about 5%, except beside narrow peaks and in dips. Those at the Fermi level are averaged over about 0.1 eV, so beside a steep edge they take in its tail.", "The rest of the states lies in shells that aren't named, such as most elements' outer s, or in no orbital, as between the atoms. Most metals' empty p shells aren't projected on, so their neighbours' counts and shares take in part of that weight.", "The empty d shell of Ba is projected on for the shares, and not for the counts.", "The d shell of Ba is wide enough to take in part of the neighbours' states, so its weight at the Fermi level can be too high.", "These states are calculated without spin–orbit coupling, which would split Ba 5p."], "structure": {"cell": {"a": 4.423, "c": 11.172}, "sites": [["Ba", "2c", "1/3", "2/3", 0.25], ["Pd", "4f", "1/3", "2/3", 0.5442], ["Ga", "2a", 0, 0, 0]], "relaxed_in": "r²SCAN", "starting_structure": "a calculated one from the Alexandria database"}, "values": {"filled_shells": {"Ba 5p": {"electrons_per_atom": 6.0, "centre_eV": -13.88, "lower_mark_eV": -14.1, "upper_mark_eV": -13.6}, "Pd 4d": {"electrons_per_atom": 9.4, "centre_eV": -3.06, "lower_mark_eV": -4.5, "upper_mark_eV": -1.8}, "Ga 4s": {"electrons_per_atom": 1.4, "centre_eV": -6.6, "lower_mark_eV": -7.8, "upper_mark_eV": -1.8}, "Ga 4p": {"electrons_per_atom": 2.4, "centre_eV": -2.71, "lower_mark_eV": -5.1, "upper_mark_eV": -0.4}}, "states_at_the_fermi_level_per_eV_per_atom": 0.47, "mean_states_per_eV_per_atom_in_ranges_from_the_fermi_level": {"−1.5 to 0 eV": 0.38, "−0.3 to 0 eV": 0.44, "0 to 0.3 eV": 0.5, "0 to 1.5 eV": 0.59}, "shares_at_the_fermi_level_percent": {"Ga 4p": 31, "Ba 5d": 25, "Pd 4d": 22, "Ga 4s": 3, "the rest": 19}, "states_at_the_fermi_level_per_eV_per_atom_of_its_element": {"Ba 5d": 0.48, "Pd 4d": 0.2, "Ga 4s": 0.06, "Ga 4p": 0.59}}, "ground_state": {"method": "r²SCAN", "program": "our DFT code", "energy_above_hull_meV_per_atom": 23, "magnetic_order": "none"}, "notes_on_the_results": {"notes": ["Within 1.5 eV of the Fermi level the density of states, per eV and atom and averaged over about 0.1 eV, is highest (0.85) at +1.45 eV. Within 1.5 eV of the Fermi level it is lowest (0.32) at −0.60 eV.", "The remaining notes are on the crystal's structure and ground state.", "The crystal lies 23 meV per atom above another structure of this formula, one from Alexandria in space group Pmmn."]}, "run_times": {"this_property": ["Our DFT code, r²SCAN single point with density of states, 2 runs (8 atoms, 324 k-points, 1,734-point k-mesh for the density of states): 45 to 88 s each on 4 vCPUs (Intel Xeon).", "Of these, the runs added for the analysis of the shells (methods run: r²SCAN) used 3.0 vCPU-minutes.", "Of these, the runs added for the analysis of the Fermi level (methods run: r²SCAN) used 5.9 vCPU-minutes.", "A calculation may also rest on runs that weren't added for it."]}}